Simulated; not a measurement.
{"formula": "Fe2P3S", "space_group": "Pm", "property": "magnetocrystalline anisotropy and orbital moments", "method": {"name": "r²SCAN with spin–orbit coupling, in the projected form, by second variation, summed by tetrahedra, without the spins' canting", "program": "dft", "known_error": "On 20 ferromagnetic metals in our tests, given their measured structures and orders, it had the measured easy direction for 16 and the anisotropy constant within a factor of two for 10, but another order can reverse its sign. r²SCAN has no unique form for spins that can tilt. On 60 random magnets with small cells, in the DFT code but with smearing, older PAW data and coarser k-meshes, the spin–orbit part in its multicollinear form, which we trust less, differed from the projected form's by a median of 21%, and had the other sign for 6."}, "notes": ["The anisotropy is for 0 K, and includes the dipolar energy. We haven't tested the orbital moments against measurements.", "The remaining notes are on the crystal's structure and ground state.", "r²SCAN can give a metal moments that are too large, or that the real one lacks, and can choose the wrong order."], "caution": "Some of these results are doubtful; see the notes after them.", "values": {"anisotropy_constant_MJ_per_m3": 0.038, "anisotropy_energy_meV_per_magnetic_atom": 0.0092, "easy_axis": "b", "hard_axis": "[1 0 −0.44]", "direction_is_clear_of_the_k_point_error": false, "spin_magnetisation_T": 0.05, "orbital_moments_μB": {"spins along b": {"Fe1": 0.012, "Fe2": 0.007}, "spins along [0.59 0 1]": {"Fe1": 0.018, "Fe2": 0.002}}}, "structure": {"cell": {"a": 4.801, "b": 2.915, "c": 5.587, "beta": 90.3}, "sites": [["Fe", "1a", 0, 0, 0], ["Fe", "1b", 0.495, 0.5, 0.4967], ["P", "1a", 0.1712, 0, 0.6271], ["P", "1a", 0.8221, 0, 0.3699], ["P", "1b", 0.6775, 0.5, 0.8622], ["S", "1b", 0.322, 0.5, 0.1233]], "relaxed_in": "r²SCAN", "starting_structure": "a calculated one from the Open Quantum Materials Database"}, "ground_state": {"method": "r²SCAN", "program": "dft", "energy_above_hull_meV_per_atom": 44, "magnetic_order": "ferrimagnetic", "kind_of_order_is_decided_in_this_method": false}, "notes_on_the_results": {"notes": ["In the calculated order, spins are parallel out to 2.91 Å, and opposed in all of the Fe1–Fe2 pairs at 3.92 Å and in all at 3.97 Å. An element's sites are numbered as they come in the structure. The real crystal's pattern can be another.", "Spin–orbit coupling is added to the collinear state by second variation. In r²SCAN the spin moments within atomic spheres are Fe1 0.92, Fe2 −0.66 μB.", "The easiest direction comes out as b. Spins along [0.59 0 1] cost 0.0092 meV per magnetic atom more, and along [1 0 −0.44], the hardest, 0.0516. The barrier between the first two is K = 0.0379 MJ/m³, to within about 0.0312 from the k-points and how they are summed. K is too near its error, so which direction is easier isn't settled.", "In meV per magnetic atom, the energy along [0.59 0 1] less that along b is made of +0.0031 from spin–orbit coupling in second variation with smearing, +0.0005 from removing the smearing and +0.0057 from the dipolar fields between the atoms (without a sample's shape). Half the change in each element's spin–orbit energy is Fe +0.0047, P +0.0008, S −0.0024. That splits what two elements cause together equally between them, and would add up to the first part if second order were exact.", "Orbital moments are means over a site's atoms, projected on orthogonalised (Löwdin) atomic orbitals, in second variation, and positive where parallel to the atom's spin.", "The anisotropy field 2|K|/M would be 1.85 T and the hardness 4.24, but no field, magnetic hardness or energy product is given as a value, since K's sign isn't settled.", "The dipolar part is summed over the spin density of the run without spin–orbit coupling. It leaves out each atom's field on itself, taking an atom to be all the points that lie nearest to it. With touching spheres as the atoms, it would be +0.0061 meV per magnetic atom, in place of +0.0057.", "In its projected form, r²SCAN sees the spin density only along the direction that is being tested, so a tilt of the spins away from that direction has no exchange field. Symmetry lets the spins cant when they lie along some of these directions. The projected form leaves out the energy of that canting, which can exceed the whole anisotropy, and reverse its sign.", "The finest k-mesh has 4,000 points. The directions' energies are summed on it by tetrahedra, which have no smearing but converge more slowly with the k-mesh. The density, the spin and orbital moments and the elements' shares have a Gaussian smearing of 0.1 eV. The PAW data and the cutoff, of 561 eV, are the defaults of the DFT code.", "The remaining notes are on the crystal's structure and ground state.", "The magnetic order is undecided, since the lowest states are too close to rank with confidence."]}, "run_times": {"this_property": ["r²SCAN single point (6 atoms, 500 k-points, spin-polarised): 34 s on 4 vCPUs (Intel Xeon).", "NumPy and SciPy, dipolar sum over the spin density: 2 s on 4 vCPUs (Intel Xeon).", "r²SCAN single point with force-theorem magnetic anisotropy, continued from the converged state (6 atoms, 500 k-points, 4,000-point k-mesh for the non-self-consistent bands, spin-polarised): 5.0 min on 4 vCPUs (Intel Xeon).", "Together these used 22 vCPU-minutes."]}}